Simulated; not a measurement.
{"formula": "Co2Rh3Ir3", "space_group": "Immm", "property": "magnetic ground state among collinear orders", "method": {"name": "r²SCAN", "program": "dft", "known_error": "On metals of V to Ni other than oxides and halides in our tests, it told rightly whether a magnet has a net moment or is an antiferromagnet in 82 of 96, made strong magnets' net moments 14% too large on average, and gave moments to 13 of 22 that have no magnetic order. Its competing phases and elements may have used any of our builds. Put on one zero, their energies agreed within 0.13 meV per atom in nine of ten, but about one magnetic run in fifty ended in another state."}, "notes": ["The moments are spins alone, and a site's is that within a sphere whose radius is about 0.4 of its atom's shortest bond.", "A label such as Rh1 counts that element's sites, in the structure's order.", "The values with spin–orbit coupling rest on a further run, with no atom moved and the spins started along c. All the others leave it out.", "Moments that are too large can reverse the polarisation's sign, as they do in iron.", "r²SCAN puts the magnetic metals Cr, Fe and Co too low in energy beside many of their compounds, so one that has been made can seem unstable, most of all where that element is among its competing phases.", "In our tests r²SCAN made most magnetic metals' net moments too large, a few by over half. A weak moment can be several times too large, and even a large one may not be real."], "caution": "Some of these results are doubtful; see the notes after them.", "values": {"magnetic_order": "ferromagnetic", "kind_of_order_is_decided_in_this_method": true, "net_moment_μB_per_formula_unit": 4.74, "magnetisation_T": 0.52, "site_moments_μB": {"Co": 2.06, "Rh1": -0.21, "Rh2": 0.27, "Ir1": -0.12, "Ir2": 0.3}, "spin_polarisation_at_fermi_level_percent": -18, "with_spin_orbit": {"sizes_of_spin_moments_μB": {"Co": 2.04, "Rh": {"from": 0.17, "to": 0.28}, "Ir": {"from": 0.1, "to": 0.3}}, "net_spin_moment_μB_per_formula_unit": 4.78}, "without_it_on_the_same_k_points": {"sizes_of_spin_moments_μB": {"Co": 2.06, "Rh": {"from": 0.18, "to": 0.29}, "Ir": {"from": 0.1, "to": 0.32}}, "net_spin_moment_μB_per_formula_unit": 4.86}, "list_of_orders": [{"order": "parallel spins", "energy_meV_per_magnetic_atom": 0}, {"order": "spins opposed in none of the Co–Co pairs at 2.69 Å, none at 3.81 Å and all at 7.29 Å", "energy_meV_per_magnetic_atom": 9.3}, {"order": "spins opposed in half of the Co–Co pairs at 2.69 Å, all at 3.81 Å and none at 7.29 Å", "energy_meV_per_magnetic_atom": 79}, {"order": "spins opposed in 1/4 of the Co–Co pairs at 2.69 Å, half at 3.81 Å and none at 7.29 Å", "energy_meV_per_magnetic_atom": 80}, {"order": "spins opposed in all of the Co–Co pairs at 2.69 Å, none at 3.81 Å and none at 7.29 Å", "energy_meV_per_magnetic_atom": 122}]}, "structure": {"cell": {"a": 3.804, "b": 3.811, "c": 14.638}, "sites": [["Co", "4i", 0, 0, 0.249], ["Rh", "2a", 0, 0, 0], ["Rh", "4j", 0.5, 0, 0.1298], ["Ir", "2c", 0.5, 0.5, 0], ["Ir", "4j", 0.5, 0, 0.3689]], "relaxed_in": "r²SCAN", "starting_structure": "a calculated one from the Alexandria database"}, "ground_state": {"method": "r²SCAN", "program": "dft", "energy_above_hull_meV_per_atom": 50}, "notes_on_the_results": {"notes": ["By their coarse meshes of k-points, the list's energies can be several meV off.", "The polarisation is averaged over about 0.1 eV, and is negative since it favours the minority spin.", "This is the lowest state found from 12 collinear starts. The list's distances and energies, per Co, are from rougher runs with fewer k-points, on the structure relaxed from parallel spins. With the two compared states relaxed and with the full k-points, the best other state lies 14.9 meV per Co higher. The list leaves out further states, from +116 up."]}}